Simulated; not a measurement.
{"formula": "NiAgAu2", "space_group": "P4/mmm", "property": "optical response and colour of a metal", "method": {"name": "r²SCAN", "program": "dft", "known_error": "In our tests on 21 metals, its reflectance near 633 nm missed the measured one by 4 percentage points in the median, but by 19 to 28 in copper, TiN and AuAl₂, and in an earlier test by 38 in VN."}, "notes": ["The spectrum is that of independent particles, without local fields or spin–orbit coupling. The free electrons' damping isn't calculated, but taken as 0.1 eV. The transitions between bands are smeared by 0.1 eV, and their lifetimes, which would smooth peaks and dips, are left out.", "A reflectance is a flat surface's at normal incidence, and the colour is that of its mirror reflection in daylight. They and ε are means over polarisations. The film is free-standing and has that mean ε, and the sunlight is AM1.5G. The sphere is far smaller than the wavelength, and a value for a range is a mean over photon energy.", "r²SCAN puts the filled d bands of Ag and Au too high, so any transitions from them begin too low, in a true metal by some tenths of an eV. These are the figures of the magnetic order that is given, and can change much with that order. The plasma energy and colour can be far off if the moments are false.", "The lowest plasmon is taken as the first energy at which ε₁ rises through zero with an ε₂ under 2, or under 5 if that zero is sharp."], "caution": "The crystal's structure or ground state is in some doubt; see the notes after the results.", "values": {"unscreened_plasma_energy_of_free_electrons_eV": 3.69, "least_unscreened_plasma_energy_over_polarisations_eV": 3.5, "polarisation_of_plasmon_and_onset": "none, as they are those of the mean ε", "lowest_plasmon_eV": null, "interband_onset_eV": null, "reflectance_percent": {"450 nm": 57, "550 nm": 63, "633 nm": 65, "650 nm": 65}, "permittivity_at_633_nm": {"ε1": -10, "ε2": 17}, "interband_ε2": {"0.5 eV": 130, "0.75 eV": 94, "1 eV": 48, "1.25 eV": 29, "1.5 eV": 22, "2 eV": 17, "3 eV": 9.1, "5 eV": 5.0}, "plasmonic_quality_−ε1/ε2_at_633_nm": 0.57, "colour_CIELAB": {"L*": 83, "a*": 0, "b*": 5, "C*": 5}, "sunlight_absorbed_by_an_opaque_piece_percent": 31, "daylight_through_a_10_nm_film_percent": 27, "width_of_hyperbolic_range_eV": 0.0, "absorption_of_a_small_sphere_in_water_um2_per_um3": {"400 to 700 nm": 20, "700 to 1350 nm": 4.0}, "mean_interband_ε2_from_800_to_2500_nm": 59}, "structure": {"cell": {"a": 2.92, "c": 7.355}, "sites": [["Ni", "1a", 0, 0, 0], ["Ag", "1b", 0, 0, 0.5], ["Au", "2h", 0.5, 0.5, 0.2222]], "relaxed_in": "r²SCAN", "starting_structure": "a calculated one from the Alexandria database"}, "ground_state": {"method": "r²SCAN", "program": "dft", "energy_above_hull_meV_per_atom": 74, "magnetic_order": "antiferromagnetic"}, "notes_on_the_results": {"notes": ["The free electrons' plasma energy is 3.69 eV (3.8 across c and 3.5 along c). The mean ε₁ first rises through zero at 6.48 eV, but with an ε₂ of 4.0 that is too damped to count as a plasmon. With such a loss a zero counts only if its width is under a fifth of its energy, and this one's width is more than that energy. The mean ε has no plasmon up to 24 eV.", "The mean ε₂ of the transitions between bands is already over 1 at 0.3 eV, the lowest energy that is looked at, so no onset is given.", "At 633 nm, depending on the polarisation, it reflects 66% across c and 63% along c, a contrast of 3 points.", "The absorption of a small sphere of it in water has no strong, clear peak between 0.5 and 5 eV, but rises to 84 μm² per μm³ by 5 eV. The sphere's plasmon needs ε₁ near −3.5 and a small ε₂.", "From 6.84 eV to 7.75 eV, ε₁ is negative for one polarisation and positive for another, and that is the widest of several such stretches. But to count as hyperbolic it has to be larger in size than ε₂ in both, and no such range is 0.05 eV wide. Within that stretch it comes nearest at 7.38 eV, where ε is −0.25 + 3.3i across c and 0.25 + 3.4i along c.", "The remaining notes are on the crystal's structure and ground state.", "Only some starts reach its moments, and DFT often gives such a metal moments that the real one lacks, so this one's may not be real."]}, "run_times": {"this_property": ["r²SCAN single point with independent-particle optics (8 atoms, 1,728 k-points, 127 bands, k·p interpolation between the k-points, spin-polarised): 82 s on 16 vCPUs (AMD EPYC)."]}}